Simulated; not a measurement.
{"formula": "ScZnSn", "space_group": "P6_3/mmc", "property": "plasma frequency and Fermi velocity", "method": {"name": "r²SCAN", "program": "The DFT code and BoltzTraP2 26.3.1", "known_error": "In our tests on 28 metals, its plasma frequencies missed the measured ones by 13% in the median and were mostly too high, most of all in the magnets Fe and FeSn, at 1.7 and 2.6 times the measured."}, "notes": ["BoltzTraP2 interpolated the bands from 455 irreducible k-points. The sums over the Fermi surface are at 300 K, without spin–orbit coupling. The plasma frequency is Drude's, unscreened. All electrons are taken to have one mean free path λ, which isn't calculated. Correlations that make electrons heavier are left out."], "values": {"plasma_frequency_eV": 2.32, "rms_fermi_velocity_1e5_m_per_s": 4.94, "resistivity_times_mean_free_path_1e-16_ohm_m2": 45.7, "lowest_plasma_frequency_eV": 2.0, "highest_plasma_frequency_eV": 2.47, "resistivity_times_mean_free_path_along_best_axis_1e-16_ohm_m2": 40.8, "resistivity_times_mean_free_path_along_worst_axis_1e-16_ohm_m2": 60.2}, "structure": {"cell": {"a": 4.362, "c": 14.997}, "sites": [["Sc", "2a", 0, 0, 0], ["Sc", "2b", 0, 0, 0.25], ["Zn", "4f", "1/3", "2/3", 0.1631], ["Sn", "4f", "1/3", "2/3", 0.6102]], "relaxed_in": "r²SCAN", "starting_structure": "a calculated one from the Open Quantum Materials Database"}, "ground_state": {"method": "r²SCAN", "program": "dft", "energy_above_hull_meV_per_atom": 0, "magnetic_order": "none"}, "notes_on_the_results": {"notes": ["The plasma frequency is 2.47 eV in the ab plane and 2.00 along c, with a root mean square of 2.32. On their own k-mesh, these sums have 0.17 states per eV and atom at the Fermi level.", "The resistivity times λ is 40.8 × 10⁻¹⁶ Ω m² in the ab plane and 60.2 along c, with a harmonic mean of 45.7."]}, "run_times": {"this_property": ["r²SCAN single point with band energies (12 atoms, 243 k-points, bands at 48 k-points): 21 s on 4 vCPUs (AMD EPYC).", "r²SCAN single point with band energies, 6 runs (12 atoms, 243 k-points): from 9 s (bands at 81 k-points) to 21 s (bands at 455 k-points) on 16 vCPUs (AMD EPYC), summing to 99 s.", "BoltzTraP2, band interpolation and Boltzmann transport, 4 runs (12 atoms): from 3 s (8 bands, 48 irreducible k-points) to 3 s (8 bands, 455 irreducible k-points) on 4 vCPUs (AMD EPYC), summing to 12 s.", "Together these used 29 vCPU-minutes."]}}